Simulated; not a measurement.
{"formula": "Tl4CaU3O12", "space_group": "Im-3m", "property": "orbital make-up of the electronic states", "method": {"name": "r²SCAN, with Löwdin's projections of the states", "program": "our DFT code", "known_error": "In our tests on 61 crystals, our DFT code and VASP agreed within 0.05 eV on a centre and 1 point on a share nine times in ten, but another choice of orbitals often changes a share by 10 to 60% of itself, and typically moves a centre by 0.1 eV, or by 0.3 for an early metal's d and 0.7 for a metal's p."}, "notes": ["Our DFT code projects the states on free atoms' orbitals, made orthogonal by Löwdin's method, and our own script averages over energy, so counts and shares are approximate.", "A shell's centre is the mean energy of the middle 80% of its filled states, over all its element's atoms, and its marks are the means around their 10% and 90% points. Its count includes its share of the bonds, so a formally empty shell has one too.", "What a shell has below the lowest energy that is counted, as in the 2s bands of N, O and F, is left out, so its count can be short.", "Energies are from the valence-band top, and states are counted down to −12 eV, or −17 for Tl 6s. A shell may have gaps between its marks, so its centre is a mean and needn't be a level. Weight in a distant band can pull a mark far out, and the centre too.", "In reality the 5f states of U are much changed by spin–orbit coupling and by correlation, which are left out, so their figures are only a rough guide.", "The shares of the highest filled and the lowest empty state are means over any states that are degenerate with them. Those within 0.3 eV can differ, since a flatter band nearby can outweigh that state.", "The rest of the states lies in shells that aren't named, such as most elements' outer s, or in no orbital, as between the atoms. Most metals' empty p shells aren't projected on, so their neighbours' counts and shares take in part of that weight.", "The empty d shell of Ca is projected on for the shares, and not for the counts.", "The d shells of Ca and U are wide enough to take in part of the neighbours' states, so their weight in the filled states can be too high.", "These states are calculated without spin–orbit coupling, which would split Tl 6p.", "The remaining notes are on the crystal's structure and ground state.", "Where empty 5f levels set the gap, that in r²SCAN can be far narrower than a hybrid functional's, and we haven't tested it against measurement.", "With spin–orbit coupling a gap in r²SCAN is usually too narrow, so it needn't be nearer the real one than the gap without."], "structure": {"cell": {"a": 8.67}, "sites": [["Tl", "8c", 0.25, 0.25, 0.25], ["Ca", "2a", 0, 0, 0], ["U", "6b", 0, 0.5, 0.5], ["O", "12d", 0.25, 0, 0.5], ["O", "12e", 0.2751, 0, 0]], "relaxed_in": "r²SCAN", "starting_structure": "a calculated one from the Alexandria database"}, "values": {"filled_shells": {"Tl 6s": {"electrons_per_atom": 1.8, "centre_eV": -2.82, "lower_mark_eV": -5.1, "upper_mark_eV": -0.5}, "Tl 6p": {"electrons_per_atom": 0.5, "centre_eV": -2.86, "lower_mark_eV": -4.4, "upper_mark_eV": -1.0}, "U 6d": {"electrons_per_atom": 1.8, "centre_eV": -3.76, "lower_mark_eV": -5.1, "upper_mark_eV": -2.1}, "U 5f": {"electrons_per_atom": 2.5, "centre_eV": -2.08, "lower_mark_eV": -3.3, "upper_mark_eV": -0.9}, "O 2p": {"electrons_per_atom": 4.6, "centre_eV": -2.27, "lower_mark_eV": -4.1, "upper_mark_eV": -0.8}}, "shares_within_0.3_eV_of_the_valence_band_top_percent": {"O 2p": 60, "Tl 6s": 27, "U 5f": 7, "Tl 6p": 1, "the rest": 4}, "shares_within_0.3_eV_of_the_conduction_band_bottom_percent": {"U 5f": 97, "Tl 6p": 1, "Tl 6s": 1}, "shares_of_the_highest_filled_state_percent": {"O 2p": 59, "Tl 6s": 28, "U 5f": 10, "the rest": 4}, "shares_of_the_lowest_empty_state_percent": {"U 5f": 97, "Tl 6p": 3}}, "ground_state": {"method": "r²SCAN", "program": "our DFT code", "energy_above_hull_meV_per_atom": 7, "magnetic_order": "none"}, "run_times": {"this_property": ["Our DFT code, r²SCAN single point with density of states, 2 runs (20 atoms, 4×4×4 k-mesh, 9×9×9 k-mesh for the density of states): 16 to 30 s each on 16 vCPUs (Intel Xeon).", "Of these, the runs added for the analysis of the shells (methods run: r²SCAN) used 4.3 vCPU-minutes.", "Of these, the runs added for the analysis of the band edges (methods run: r²SCAN) used 8.0 vCPU-minutes.", "A calculation may also rest on runs that weren't added for it."]}}